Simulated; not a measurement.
{"property": "migration barrier of a dopant or an impurity", "host": "Y2O3", "host_structure": "bixbyite", "guest": "Ru", "defect": "interstitial Ru", "charge": 2, "unpaired_electrons": 0, "choice_of_charge": "A rough first look in r²SCAN tried the charges +4, +3, +2 and +1. This one was taken as the lowest of those over part of the gap. It needn't be the stable one at a given Fermi level.", "definition": "The highest point of the lowest path that was found on which the guest can travel without end in at least one direction, counted from the defect's lowest form (a form is a relaxed local minimum), at a fixed charge and spin. As for diffusion in equilibrium, the path needn't pass through that form, though a guest that starts there has to get out of it first. The guest may take a host atom's site while that atom stays beside it (within 3.3 Å for the lowest form, unless the path has a lower one, and about 4.7 Å on the way, or 0.3 Å more in the larger cell). It leaves out the energy to form the defect, and any trapping at others.", "method": "Plane-wave PAW DFT in our DFT code, on the host's r²SCAN lattice, with the supercell fixed and all atoms free. Forms were relaxed from many starts and joined by climbing-image elastic bands, in r²SCAN at 420 eV, in 80 sites with one mean-value k-point. The search then went on from its low forms and hops in 320 sites with the Γ point. In all it took 380 relaxations and 266 bands in r²SCAN. r²SCAN's barrier is from single points on the deciding structures, at 520 eV with one mean-value k-point. HSE06's adds to each of those the change from r²SCAN to HSE06 in the 80-site cell, where both relaxed the forms and the bands. HSE06 had no search of its own. The barrier has no spin polarisation. Single points at 420 eV, with the searches' k-points, then tested the lowest form and the highest saddle against r²SCAN's triplet and, if that lay under 2.5 eV above, against a start with opposite spins. Warnings about magnetism can come from those. A charged cell has a uniform background, and no correction, which would nearly cancel in a barrier. There is no zero-point, thermal, spin–orbit or added dispersion term.", "known_errors": "Against measured barriers of interstitials, r²SCAN missed 13 in covalent semiconductors, mostly silicon, by 0.11 eV on average (at worst 0.75 too low); 5 of H, Li and He in TiO₂, SnO₂ and In₂O₃ by 0.42 eV on average (at worst 1.15 too low); and 10 loosely measured ones, most in nitrides, by 0.43 eV on average (at worst 1.15 too low). HSE06 did about as well. None was of a halogen or in HfO₂, ZrO₂ or Al₂O₃, and a measured barrier can include trapping or be along a harder direction. The search can miss a lower form or path. A second one, with other random starts and twice the effort, moved 3 of 97 barriers by over 0.1 eV. VASP, on the same structures, came within 0.02 eV of 18 r²SCAN barriers of closed-shell defects in hosts with a gap, on average, and 0.11 at worst.", "doubts": ["Some of these results are doubtful; see the notes after them."], "migration_barrier_eV": {"r2SCAN": 3.83, "HSE06": 3.88}, "r2SCAN_barrier_is_for_travel": "in all three dimensions", "directions": {"about": "These are r²SCAN's as relaxed, and those by extent count from form A. Directions and planes are in the conventional cell, and stand for their equivalents, which together may span more dimensions than one path does. All but the lowest had a lighter search, and so are upper bounds.", "r2SCAN_barriers_by_extent_of_travel_eV": {"in all three dimensions": 3.83}}, "path": {"about": "Structures and energies here are r²SCAN's as relaxed, before the final single points, and energies count from form A. A letter stands for all of a form's copies by symmetry, and a hop may be taken either way. Up to five of the lowest forms are listed, with those on the path. Other atoms than those named may lie well off their sites.", "forms": {"A": {"r2SCAN_energy_eV": 0.0, "is": "Ru between the sites. Nearest to the guest are 6 O at 2.17 to 2.18 Å."}, "B": {"r2SCAN_energy_eV": 0.87, "is": "Ru between the sites. Nearest to the guest are 6 O at 2.18 to 2.26 Å and 1 Y at 2.67 Å."}, "C": {"r2SCAN_energy_eV": 1.56, "is": "Ru between the sites. Nearest to the guest are 6 O at 2.12 to 2.20 Å and 1 Y at 2.57 Å."}, "D": {"r2SCAN_energy_eV": 2.38, "is": "Ru between the sites, with a displaced Y atom 2.6 Å from it. Nearest to the guest are 3 O at 1.91 Å."}, "E": {"r2SCAN_energy_eV": 3.27, "is": "Ru 0.9 Å from a site of Y, with a displaced Y atom 2.7 Å from it. Nearest to the guest are 3 O at 1.96 to 1.99 Å and 1 O at 2.26 Å."}}, "hops": [{"hop": 1, "between": ["B", "D"], "largest_moves": "Ru by 1.1 Å and Y by 1.0 Å", "r2SCAN_energies_along_it_eV": [0.87, 1.09, 2.01, 2.42, 2.38]}, {"hop": 2, "between": ["C", "D"], "largest_moves": "Ru by 2.3 Å and Y by 1.3 Å", "r2SCAN_energies_along_it_eV": [1.56, 2.48, 3.05, 3.48, 3.61, 3.83, 2.93, 2.38], "is_the_highest": true, "its_moments_or_occupations_change_on_the_way": true}], "a_sequence_of_hops_that_repeats": [1, 2, 2, 1], "at_the_highest_saddle": "Nearest to the guest are 4 O at 1.96 to 2.16 Å.", "r2SCAN_top_of_the_lowest_path_found_that_passes_through_A_as_relaxed_eV": 4.36}, "other_spins_with_energies_over_this_lowest_form": [{"unpaired_electrons": 2, "lowest_form_eV": {"r2SCAN": 1.21, "HSE06": 1.24}, "top_of_its_path_eV": {"r2SCAN": 3.0, "HSE06": 3.08}}, {"unpaired_electrons": 4, "lowest_form_eV": {"r2SCAN_in_the_smaller_cell": 2.8}, "top_of_its_path_eV": {"r2SCAN_in_the_smaller_cell": 3.35}}], "r2SCAN_as_relaxed_by_sites_in_the_supercell_eV": {"80": 4.06, "320": 3.83, "80, for the larger cell's form and saddle": 4.02}, "structures": {"about": "The cells are the host's r²SCAN ones. The atoms are those within 4.5 Å of the guest, in Å from it, as r²SCAN relaxed them. The saddle needn't lie beside the lowest form.", "space_group": "Ia-3 (206)", "conventional_cell_ang": [[10.609, 0.0, 0.0], [0.0, 10.609, 0.0], [0.0, 0.0, 10.609]], "supercell_ang": [[-10.609, 10.609, 10.609], [10.609, -10.609, 10.609], [10.609, 10.609, -10.609]], "lowest_form": ["Ru 0.00 0.00 0.00", "O -1.22 1.06 1.45", "O -1.06 1.45 -1.22", "O 1.06 -1.45 1.22", "O -1.45 -1.22 -1.06", "O 1.45 1.22 1.06", "O 1.22 -1.06 -1.45", "Y 2.81 -0.32 0.00", "Y 0.00 2.81 0.32", "Y 0.32 0.00 2.81", "Y -0.32 0.00 -2.81", "Y 0.00 -2.81 -0.32", "Y -2.81 0.32 0.00", "O 3.73 1.30 -1.16", "O 1.16 3.73 -1.30", "O -1.16 -3.73 1.30", "O -1.30 -1.16 3.73", "O 1.29 1.16 -3.73", "O -3.73 -1.30 1.16"], "highest_saddle": ["Ru 0.00 0.00 0.00", "O 1.55 1.12 -0.45", "O -1.39 -1.60 -0.05", "O -0.87 0.55 1.88", "O 1.44 -1.58 0.31", "Y 0.75 -0.98 2.31", "O -0.72 0.95 -2.37", "Y -2.42 -0.47 -1.71", "Y 0.22 -2.74 -1.36", "Y 0.34 2.73 -1.44", "Y 3.06 -0.42 -1.08", "O 1.80 -1.49 -2.58", "O 1.99 0.74 2.79", "O -1.03 3.36 0.26", "O -3.55 0.60 -0.12", "Y -2.66 2.16 1.21", "O -1.08 -1.92 -2.96", "Y 2.66 2.27 1.26", "O -0.94 -2.08 3.03", "Y 0.32 -0.43 -3.98", "Y -2.07 -3.18 1.33", "O 1.82 3.89 -0.10", "Y -2.41 -0.52 3.57", "O 4.27 1.06 0.24", "O -0.75 -4.38 -0.19", "Y 0.44 1.95 4.00"]}, "notes_on_the_results": {"doubts": ["At the highest saddle the closed shell isn't the lowest electronic state. With opposite spins free to part, and no net moment, a single point is lower in r²SCAN by 0.28 eV; in HSE06, on r²SCAN's structure in the smaller cell, by 0.26 eV; in HSE06, at its own highest saddle in the smaller cell, by 0.24 eV. In r²SCAN a state with two unpaired electrons is 0.44 eV lower than the closed shell. The barrier as calculated is the closed shell's, and so may be too high.", "If the spin changes on the way, to 2 unpaired electrons, the barrier in r²SCAN could be as low as 3.00 eV. The crossing between the spins wasn't calculated.", "If the spin changes on the way, to 2 unpaired electrons, the barrier in HSE06 could be as low as 3.08 eV. The crossing between the spins wasn't calculated.", "If the spin changes on the way, to 4 unpaired electrons, the barrier in r²SCAN in the smaller cell could be as low as 3.35 eV. The crossing between the spins wasn't calculated."]}, "warnings_in_any_run_including_those_set_aside": {"cutoff_below_recommended": "The cutoff of 420 eV is below the recommended 500 eV.", "changed_orbitals": "An atom's p, d or f electrons moved to other orbitals or atoms between two SCF runs.", "neb_electronic_states": "The barrier may be based on energies from two different electronic states.", "neb_end_point": "The last end point is at least 0.015 eV higher than another geometry on the same side of the energy maximum, so the barrier from this end point is underestimated.", "changed_spin": "The magnetic moment of an atom or the cell changed by 0.2 Bohr magnetons between two SCF runs.", "lost_moment": "An atom or the cell lost its initial magnetic moment."}, "run_times": ["a first look at one charge, with several r²SCAN relaxations side by side, in our DFT code (81 atoms): 530 s on 16 vCPUs (AMD EPYC).", "a stretch of the search, which is many r²SCAN relaxations and elastic bands, in our DFT code, 16 runs (81 to 321 atoms): 379 to 7,133 s each on 16 vCPUs (AMD EPYC).", "r²SCAN single point, in our DFT code, 12 runs (81 atoms): 12 to 36 s each on 16 vCPUs (AMD EPYC).", "r²SCAN single point, at the higher cutoff and on the finer mesh, in our DFT code, 6 runs (321 atoms): 190 to 520 s each on 16 vCPUs (AMD EPYC).", "relaxations in r²SCAN and then in HSE06, in our DFT code, 2 runs (81 atoms): 75 to 279 s each on 16 vCPUs (AMD EPYC).", "elastic bands in r²SCAN and then in HSE06, with their ends' relaxations, in our DFT code, 4 runs (81 atoms): 700 to 2,737 s each on 16 vCPUs (AMD EPYC).", "HSE06 single point, in our DFT code, 2 runs (81 atoms): 104 to 119 s each on 16 vCPUs (AMD EPYC).", "r²SCAN single points that test a closed shell against spin-polarised states, in our DFT code (321 atoms): 796 s on 16 vCPUs (AMD EPYC).", "r²SCAN and HSE06 single points that test a closed shell against spin-polarised states, in our DFT code, 2 runs (81 atoms): 415 to 467 s each on 16 vCPUs (AMD EPYC).", "a stretch of the search, which is many r²SCAN relaxations and elastic bands, in our DFT code, 2 runs (321 atoms): 3,342 to 6,623 s each on 32 vCPUs (AMD EPYC)."]}